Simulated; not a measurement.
{"formula": "Hf4FeNi", "space_group": "I422", "property": "plasma frequency and Fermi velocity", "method": {"name": "r²SCAN", "program": "The DFT code and BoltzTraP2 26.3.1", "known_error": "In our tests on 28 metals, its plasma frequencies missed the measured ones by 13% in the median and were mostly too high, most of all in the magnets Fe and FeSn, at 1.7 and 2.6 times the measured."}, "notes": ["BoltzTraP2 interpolated the bands from 1196 irreducible k-points. The sums over the Fermi surface are at 300 K, without spin–orbit coupling, averaged over magnetic domains. The plasma frequency is Drude's, unscreened. All electrons are taken to have one mean free path λ, which isn't calculated. Correlations that make electrons heavier are left out.", "These are the figures of the magnetic order that is given, and can change much with that order.", "The remaining notes are on the crystal's structure and ground state.", "r²SCAN puts the magnetic metals Cr, Fe and Co too low in energy beside many of their compounds, so one that has been made can seem unstable, most of all where that element is among its competing phases.", "r²SCAN can give a metal moments that are too large, or that the real one lacks, and can choose the wrong order."], "values": {"plasma_frequency_eV": 2.3, "rms_fermi_velocity_1e5_m_per_s": 1.96, "resistivity_times_mean_free_path_1e-16_ohm_m2": 20.1, "lowest_plasma_frequency_eV": 2.28, "highest_plasma_frequency_eV": 2.32, "resistivity_times_mean_free_path_along_best_axis_1e-16_ohm_m2": 20.0, "resistivity_times_mean_free_path_along_worst_axis_1e-16_ohm_m2": 20.3}, "structure": {"cell": {"a": 6.273, "c": 5.502}, "sites": [["Hf", "8j", 0.1736, 0.6736, 0.25], ["Fe", "2a", 0, 0, 0], ["Ni", "2b", 0, 0, 0.5]], "relaxed_in": "r²SCAN", "starting_structure": "a calculated one from the Alexandria database"}, "ground_state": {"method": "r²SCAN", "program": "dft", "energy_above_hull_meV_per_atom": 70, "magnetic_order": "antiferromagnetic"}, "notes_on_the_results": {"notes": ["The plasma frequency is 2.32 eV in the ab plane and 2.28 along c, with a root mean square of 2.30. On their own k-mesh, these sums have 0.96 states per eV and atom at the Fermi level.", "The resistivity times λ is 20.0 × 10⁻¹⁶ Ω m² in the ab plane and 20.3 along c, with a harmonic mean of 20.1."]}, "run_times": {"this_property": ["r²SCAN single point with band energies, 9 runs (12 atoms, 384 k-points, spin-polarised): from 78 s (bands at 78 k-points) to 2.8 min (bands at 399 k-points) on 16 vCPUs (AMD EPYC), summing to 21 min.", "BoltzTraP2, band interpolation and Boltzmann transport, 4 runs (12 atoms, 20 bands): from 4 s (78 irreducible k-points) to 11 s (1,196 irreducible k-points) on 4 vCPUs (Intel Xeon), summing to 25 s.", "Together these used 5.6 vCPU-hours."]}}